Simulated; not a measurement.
{"formula": "Ca3Fe2O6", "space_group": "I4/mmm", "property": "phonon spectrum", "method": {"name": "harmonic phonons by finite displacements in r²SCAN+U", "program": "Our DFT code for the forces and phonopy 4.13 for the interpolation, with our own scripts for the force constants and sums", "known_error": "In our tests of r²SCAN, 11 of 136 crystals with a measured structure had an imaginary mode, and in 7 crystals whose lowest mode was at 20i to 73i cm⁻¹, VASP's lay within 9 cm⁻¹ of it."}, "notes": ["The force constants are from frozen waves at 8 distinct wavevectors, on a superlattice that is at least 10 Å across.", "Its magnetic state has less symmetry than its space group, as has any distortion that comes with it, which can split modes, and where it makes two kinds of one named point, the softer is listed.", "The LO–TO splitting is from Born charges and ε∞ found by perturbation theory in our DFT code with PBEsol+U, on the crystal as relaxed in PBEsol+U, with a U of 3.5 eV on Fe, so the longitudinal modes and the highest frequency are less sure than the rest.", "The optical frequencies at Γ are without the shift of the longitudinal modes.", "The zone's boundary is listed only where a wave doubles the cell.", "The dispersion's lines are in the reciprocal axes of the conventional cell, and run from Γ up to the wave that doubles the primitive cell. A point with * is interpolated, which is least sure for the lowest branches, and can make a real mode imaginary. At ζ = 0 the longitudinal modes have their shift for that direction. The moments make some equivalent directions unlike. Each line is only one of those, and its indices don't say which.", "A negative frequency is an imaginary one.", "Wavevectors q are in the reciprocal axes of the conventional cell.", "The remaining notes are on the crystal's structure and ground state.", "In our tests on oxides, the gap in r²SCAN with a U missed measured ones by 0.5 eV on average, and was about as often too wide as too narrow.", "r²SCAN+U can choose the wrong magnetic order, or give one to a crystal that really has none."], "caution": "Some of these results are doubtful; see the notes after them.", "structure": {"cell": {"a": 3.819, "c": 18.809}, "sites": [["Ca", "2a", 0, 0, 0], ["Ca", "4e", 0, 0, 0.1806], ["Fe", "4e", 0, 0, 0.399], ["O", "4e", 0, 0, 0.2992], ["O", "8g", 0, 0.5, 0.0817]], "relaxed_in": "r²SCAN+U (U = 2.5 eV on Fe)", "starting_structure": "a calculated one from the Open Quantum Materials Database"}, "values": {"has_imaginary_modes": true, "most_imaginary_frequency_cm-1": -114, "most_imaginary_at": "q = (1/2, 1/2, 0)", "highest_frequency_cm-1": 761, "optical_frequencies_at_gamma_cm-1": [56, 57, 74, 74, 130, 130, 160, 167, 167, 192, 211, 237, 237, 249, 250, 264, 277, 282, 310, 310, 314, 315, 382, 443, 613, 613, 617, 617, 685, 696], "highest_longitudinal_frequency_at_gamma_cm-1": 754, "frequencies_at_zone_boundary_cm-1": {"q = (1/2, 1/2, 0)": [-114, -92, 52, 65, 67, 111, 113, 134, 162, 171, 186, 191, 214, 225, 226, 272, 274, 294, 324, 330, 358, 370, 385, 402, 407, 442, 446, 476, 506, 617, 618, 737, 743], "q = (1/2, 0, 1/2)": [-54, 90, 110, 110, 147, 154, 156, 157, 162, 175, 186, 213, 235, 236, 244, 249, 259, 312, 317, 320, 341, 350, 355, 364, 367, 430, 472, 594, 599, 610, 613, 686, 700], "q = (0, 0, 1)": [50, 51, 58, 58, 73, 73, 95, 96, 121, 134, 159, 207, 207, 207, 207, 245, 256, 257, 264, 282, 310, 311, 314, 314, 321, 443, 468, 613, 613, 617, 617, 696, 761]}, "dispersion_cm-1": {"(ζ, 0, 0)": {"ζ = 0": [0, 0, 0, 56, 74, 74, 130, 130, 142, 160, 167, 168, 192, 211, 237, 241, 249, 250, 264, 277, 283, 310, 314, 315, 382, 417, 443, 613, 613, 617, 685, 696, 700], "ζ = 1/2*": [-54, 90, 110, 110, 141, 154, 156, 157, 167, 185, 186, 200, 235, 236, 240, 249, 270, 311, 313, 318, 346, 350, 355, 362, 368, 430, 472, 594, 599, 610, 613, 686, 700], "ζ = 2/3*": [-72, 90, 102, 103, 126, 144, 149, 152, 159, 181, 193, 211, 227, 229, 246, 246, 254, 270, 295, 306, 332, 337, 343, 364, 388, 422, 455, 601, 601, 603, 632, 683, 719], "ζ = 1": [50, 51, 58, 58, 73, 73, 95, 96, 121, 134, 159, 207, 207, 207, 207, 245, 256, 257, 264, 282, 310, 311, 314, 314, 321, 443, 468, 613, 613, 617, 617, 696, 761]}, "(ζ, ζ, 0)": {"ζ = 0": [0, 0, 0, 56, 74, 74, 130, 130, 142, 160, 167, 168, 192, 211, 237, 241, 249, 250, 264, 277, 283, 310, 314, 315, 382, 417, 443, 613, 613, 617, 685, 696, 700], "ζ = 1/4*": [-58, 70, 81, 89, 94, 120, 121, 141, 158, 178, 198, 202, 220, 235, 243, 249, 274, 284, 303, 311, 314, 338, 338, 343, 398, 433, 484, 531, 536, 611, 648, 726, 738], "ζ = 1/2": [-114, -92, 54, 64, 66, 111, 113, 134, 162, 171, 186, 191, 214, 225, 226, 272, 274, 294, 324, 330, 357, 370, 385, 402, 407, 442, 446, 476, 506, 617, 618, 737, 743]}, "(0, 0, ζ)": {"ζ = 0": [0, 0, 0, 56, 57, 74, 74, 130, 130, 160, 167, 167, 192, 237, 237, 249, 250, 262, 264, 277, 300, 310, 310, 314, 315, 443, 460, 613, 613, 617, 617, 696, 754], "ζ = 1/2*": [32, 32, 56, 57, 66, 74, 74, 112, 113, 160, 174, 183, 183, 226, 226, 252, 254, 254, 264, 278, 310, 310, 313, 314, 314, 442, 464, 613, 613, 617, 617, 696, 757], "ζ = 1": [50, 51, 58, 58, 73, 73, 95, 96, 121, 134, 159, 207, 207, 207, 207, 245, 256, 257, 264, 282, 310, 311, 314, 314, 321, 443, 468, 613, 613, 617, 617, 696, 761]}}, "density_of_states": {"bin_width_cm-1": 40, "percent_of_modes": [0, 5, 8, 10, 7, 11, 10, 7, 9, 6, 2, 4, 2, 1, 2, 6, 1, 3, 3, 0], "percent_imaginary": 2.8}, "mean_frequency_cm-1": null, "zero_point_energy_meV_per_atom": null, "vibrational_entropy_J_per_K_mol_atoms": null, "isochoric_heat_capacity_J_per_K_mol_atoms": null}, "ground_state": {"method": "r²SCAN+U", "program": "our DFT code", "energy_above_hull_meV_per_atom": 43, "magnetic_order": "antiferromagnetic"}, "notes_on_the_results": {"notes": ["There are imaginary modes at 6 of the 8 wavevectors that were calculated. The lowest calculated mode is 114i cm⁻¹ at q = (1/2, 1/2, 0). It has 81% of its kinetic energy on O and 19% on Ca, and moves the atoms mostly perpendicular to c. O moves furthest. So the crystal would distort at 0 K, unless zero-point motion prevents it. Heat can make such a structure stable, which harmonic phonons can't show.", "The sums over the modes don't count as values, since they need every mode to be real. With every imaginary mode, which is 2.8% of all, taken as a real one of the same size, the sums over the zone give a mean frequency of 306 cm⁻¹, a zero-point energy of 56.9 meV per atom, and at 298 K an entropy of 23.3 and a heat capacity of 20.3 J/(K·mol of atoms).", "The forces are those of its calculated antiferromagnetic order at 0 K."]}, "run_times": {"this_property": ["Our DFT code, r²SCAN+U single point, 69 runs (spin-polarised): from 9 s (22 atoms, 96 k-points) to 2.7 min (44 atoms, 48 k-points) on 16 vCPUs, summing to 55 min.", "Our DFT code, PBEsol+U single point (22 atoms, 36 k-points, spin-polarised): 15 s on 4 vCPUs (AMD EPYC).", "Our DFT code, PBEsol+U single point (22 atoms, 189 k-points, spin-polarised): 17 s on 16 vCPUs (AMD EPYC).", "Our DFT code, PBEsol+U relaxation (22 atoms, 36 k-points, spin-polarised, 5 steps): 11 s on 16 vCPUs (AMD EPYC).", "Our DFT code, PBEsol+U single point with band energies, 3 runs (22 atoms, 189 k-points, spin-polarised): from 15 s (bands at 11 k-points) to 31 s (bands at 74 k-points) on 16 vCPUs (AMD EPYC), summing to 62 s.", "Our DFT code, PBEsol+U DFPT permittivity and Born charges with their ground state (22 atoms, 75 k-points, further k-points of its own for the field's response, spin-polarised): 42 s on 16 vCPUs (AMD EPYC).", "phonopy, phonon spectrum and thermal properties from given force constants (11 atoms): 4 s on 4 vCPUs (AMD EPYC).", "phonopy, phonon density of states from given force constants (11 atoms): 2 s on 4 vCPUs (AMD EPYC).", "phonopy, phonon dispersion from given force constants (11 atoms): 1 s on 4 vCPUs (AMD EPYC).", "Together these used 15 vCPU-hours."]}}